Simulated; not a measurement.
{"material": "Hf0.5Zr0.5O2 with Mn on 9.38% of the cation sites and compensating vacancies on 4.69% of the O sites, stress-free", "series": ["Hf0.5Zr0.5O2 with 3 X on cation sites and 3 anion vacancies, in a cell of 32 formula units, stress-free: the element X changes", "Hf0.5Zr0.5O2 with n Mn on cation sites and n anion vacancies, in a cell of 32 formula units, stress-free: the number n changes", "Fluorite oxides with 3 Mn on cation sites and 3 anion vacancies, in a cell of 32 formula units, stress-free: the host changes"], "method": "Plane-wave PAW DFT in our DFT code, with static nuclei, in a neutral periodic cell of 32 formula units, Zr15Hf14Mn3O61. Structures were searched with the learned potential PET-MAD, which also proposed the steps, and relaxed on r²SCAN+rVV10's forces at the k-point (¼, ¼, ¼). Values in r²SCAN, PBEsol and LDA are each relaxed again in that functional, on its own lattice, and HSE06's are single points on the r²SCAN+rVV10 structures. Energies, gaps and charges are taken on four k-points that include Γ, after a search for lower electronic states, which also tries spin in the main method, and in the others if the gap is narrow. A gap is between the last filled and the first empty level there, a defect's included. The smooth cutoff is centred at 570 eV, or 510 eV in HSE06. The cell's edges are free and its angles held, but for the monoclinic phase's own. The polar phase's long axis is a, its polar and spacer layers alternate along b, and its polar axis is c. Space groups are those of the pure oxides. Each phase was tested for a plateau by relaxing its atoms further, towards 0.001 eV/Å, and then its cell if they moved, and any fall of over 0.5 meV per formula unit was kept. The cations are in one fixed quasi-random arrangement. The moments of Mn start high and parallel, and there is no Hubbard U. The search for lower states seldom changes that order, though opposed moments can lie lower, and by unlike amounts in different structures. Coordinations are Hoppe's effective ones, with their weighted bond lengths. PET-MAD tried each compensating vacancy or guest anion on each site in turn, separately in each stress-free phase. With several such vacancies that reaches only a few of their arrangements, so a phase's lowest one may lie several to tens of meV per formula unit under the one that is given. The search for the tetragonal phase leans against forms in which Hf and Zr lose their eighth bond, and of two searches for a sevenfold phase, one that keeps it whole is preferred to one that half collapses. Two cells' levels are lined up by the mean electrostatic potential at their O atoms. There is no vibrational, surface or interface energy.", "known_errors": ["The checks against measurements give mean differences, for r²SCAN+rVV10 unless another method is named. Our marks were set beforehand. A value's is in brackets, and changes between compositions or stresses have to be within 50% of their size, with 80% going the right way.", "The polar phase's lattice constants, against measured ones of HfO2 with Ce, Y or Zr and of ZrO2: 0.6% off on 16 values (mark 1%). This met our marks.", "The HSE06 gap, against a film of Hf0.5Zr0.5O2: 6% too high on 1 value (mark 10%). This met our marks.", "The tetragonal phase's energy over the monoclinic's at 0 K, against the heats of that change in hot HfO2 and ZrO2: 28% too high on 2 values (mark 30%); the change is 98% off. This missed our marks.", "Whether the dopants with which one lab found a high remanent polarisation (Y, La, Sr, Ba, Nd, Sm and Er) favour polar over monoclinic HfO2, at 6.25%, more than those with a low one (Al, Ga, In, Mg, Co and Ni): 42 of 42 pairs go the right way. This met our marks. The order within either group wasn't tested.", "Which way HfO2's phases move with more Y, Sr, Ba, Mg or Ce, against experiment: 5 of 6 go the right way. This met our marks. The wrong one is Mg's.", "Other dopants weren't checked, nor the effects of vacancies or strain.", "VASP's r²SCAN+rVV10 differs by 6% on 23 energies (of 36 meV per formula unit on average).", "In undoped crystals, on 33 energies (of 47 meV per formula unit on average), the differences from the RPA are 6% for r²SCAN+rVV10, 33% for r²SCAN, 13% for PBEsol, 35% for LDA and 50% for HSE06.", "A doped cell's stress-free phases are searched twice, the second time harder. So a lower form may remain.", "Another quasi-random arrangement of the dopants changed 84 energies between phases by 24% on average, and 28 meV per formula unit at most."], "doubts": ["Some of these results are doubtful; see the notes after them."], "energy_over_the_polar_phase_meV_per_formula_unit": {"monoclinic (P2₁/c)": {"r²SCAN+rVV10": -29.6, "r²SCAN": -45.9, "PBEsol": -45.4, "LDA": -33.3, "HSE06": -56.6, "methods_agree_on_the_sign": "yes"}, "antipolar orthorhombic (Pbca)": {"r²SCAN+rVV10": -15.8, "r²SCAN": -13.3, "PBEsol": -13.8, "LDA": -16.5, "HSE06": -10.1, "methods_agree_on_the_sign": "yes"}, "tetragonal (P4₂/nmc)": {"r²SCAN+rVV10": -28.0, "r²SCAN": -24.9, "PBEsol": -24.4, "LDA": -31.3, "HSE06": -30.1, "methods_agree_on_the_sign": "yes"}}, "lowest_of_these": {"r²SCAN+rVV10": "monoclinic or tetragonal (within 2 meV)", "r²SCAN": "monoclinic", "PBEsol": "monoclinic", "LDA": "monoclinic or tetragonal (within 2 meV)", "HSE06": "monoclinic"}, "r²SCAN+rVV10_over_the_polar_phase_in_two_other_quasi_random_arrangements_searched_once_meV_per_formula_unit": [{"monoclinic": -18.4, "antipolar": -19.9, "tetragonal": -36.2}, {"monoclinic": -60.2, "antipolar": -38.3, "tetragonal": -64.0, "Pbcn": 124.4}], "changes": {"from": "Hf0.5Zr0.5O2, stress-free", "the monoclinic (P2₁/c) phase's energy over the polar phase's, in meV per formula unit": {"r²SCAN+rVV10": 9.3, "r²SCAN": 9.8, "PBEsol": 11.0, "LDA": 10.9, "HSE06": 9.0, "methods_agree_on_the_sign": "yes"}, "the antipolar orthorhombic (Pbca) phase's energy over the polar phase's, in meV per formula unit": {"r²SCAN+rVV10": 1.0, "r²SCAN": -0.3, "PBEsol": 0.2, "LDA": -0.6, "HSE06": 0.4, "methods_agree_on_the_sign": "too close to tell"}, "the tetragonal (P4₂/nmc) phase's energy over the polar phase's, in meV per formula unit": {"r²SCAN+rVV10": -81.9, "r²SCAN": -81.3, "PBEsol": -74.9, "LDA": -70.5, "HSE06": -84.3, "methods_agree_on_the_sign": "yes"}, "the polar phase's gap, in eV": {"r²SCAN+rVV10": -2.96, "r²SCAN": -2.82, "PBEsol": -3.16, "LDA": -3.6, "HSE06": -2.55, "methods_agree_on_the_sign": "yes"}, "the polar phase's last filled and first empty levels, in eV": {"HSE06": [1.99, -0.56]}}, "phases": {"polar orthorhombic (Pca2₁)": {"search": "PET-MAD relaxed 331 starts, of which 218 kept this phase, and r²SCAN+rVV10 refined 17.", "r²SCAN+rVV10": {"a_b_c_A": [5.213, 5.048, 5.077], "volume_per_cation_site_A3": 33.4, "by_element": {"Mn": {"coordination": 5.2, "bond_A": 2.155, "bader_charge_e": 1.52}, "Hf": {"coordination": 6.4, "bond_A": 2.116, "bader_charge_e": 2.71}, "Zr": {"coordination": 6.6, "bond_A": 2.14, "bader_charge_e": 2.69}, "O": {"coordination": 3.4, "bond_A": 2.131, "bader_charge_e": -1.36}}, "mean_anion_shifts_from_fluorite_A": {"tetragonal_along_a": 0.306, "polar_along_c": 0.238, "antipolar_along_c": 0.242}, "moment_muB": 15.0, "rms_shift_from_the_pure_phase_A": 0.18}, "r²SCAN": {"a_b_c_A": [5.23, 5.06, 5.091]}, "PBEsol": {"a_b_c_A": [5.207, 5.04, 5.068]}, "LDA": {"a_b_c_A": [5.156, 5.001, 5.025]}, "gap_eV": {"r²SCAN+rVV10": 1.62, "r²SCAN": 1.76, "PBEsol": 0.87, "LDA": 0.45, "HSE06": 3.17}, "lowest_sites_found": [{"what": "anion vacancy", "bonded_sites": ["Hf", "Hf", "Mn"], "nearest_dopant_A": 2.2, "nearest_vacancy_A": 2.8}, {"what": "anion vacancy", "bonded_sites": ["Hf", "Mn", "Zr"], "nearest_dopant_A": 2.0, "nearest_vacancy_A": 3.0}, {"what": "anion vacancy", "bonded_sites": ["Hf", "Hf", "Mn", "Mn"], "nearest_dopant_A": 2.1, "nearest_vacancy_A": 2.8}]}, "monoclinic (P2₁/c)": {"search": "PET-MAD relaxed 211 starts, of which 211 kept this phase, and r²SCAN+rVV10 refined 18.", "r²SCAN+rVV10": {"a_b_c_A": [5.299, 5.136, 5.15], "angles_deg": [90.0, 90.0, 98.9], "volume_per_cation_site_A3": 34.61, "by_element": {"Mn": {"coordination": 5.7, "bond_A": 2.161, "bader_charge_e": 1.52}, "Hf": {"coordination": 6.5, "bond_A": 2.113, "bader_charge_e": 2.71}, "Zr": {"coordination": 6.5, "bond_A": 2.135, "bader_charge_e": 2.67}, "O": {"coordination": 3.4, "bond_A": 2.128, "bader_charge_e": -1.35}}, "moment_muB": 15.0}, "r²SCAN": {"a_b_c_A": [5.316, 5.152, 5.162], "angles_deg": [90.0, 90.0, 99.1]}, "PBEsol": {"a_b_c_A": [5.292, 5.131, 5.15], "angles_deg": [90.0, 90.0, 99.4]}, "LDA": {"a_b_c_A": [5.245, 5.088, 5.108], "angles_deg": [90.0, 90.0, 99.4]}, "gap_eV": {"r²SCAN+rVV10": 1.76, "r²SCAN": 1.84, "PBEsol": 1.06, "LDA": 0.74, "HSE06": 3.29}, "last_filled_and_first_empty_levels'_shifts_from_the_polar_phase_eV": {"HSE06": [-0.16, -0.05]}, "lowest_sites_found": [{"what": "anion vacancy", "bonded_sites": ["Hf", "Mn", "Zr"], "nearest_dopant_A": 2.0, "nearest_vacancy_A": 6.2}, {"what": "anion vacancy", "bonded_sites": ["Hf", "Mn", "Zr"], "nearest_dopant_A": 2.0, "nearest_vacancy_A": 3.9}, {"what": "anion vacancy", "bonded_sites": ["Hf", "Hf", "Mn"], "nearest_dopant_A": 2.1, "nearest_vacancy_A": 3.9}]}, "antipolar orthorhombic (Pbca)": {"search": "PET-MAD relaxed 211 starts, of which 203 kept this phase, and r²SCAN+rVV10 refined 17.", "r²SCAN+rVV10": {"a_b_c_A": [5.188, 5.033, 5.092], "volume_per_cation_site_A3": 33.23, "by_element": {"Mn": {"coordination": 5.4, "bond_A": 2.161, "bader_charge_e": 1.52}, "Hf": {"coordination": 6.6, "bond_A": 2.121, "bader_charge_e": 2.72}, "Zr": {"coordination": 6.6, "bond_A": 2.144, "bader_charge_e": 2.68}, "O": {"coordination": 3.4, "bond_A": 2.136, "bader_charge_e": -1.36}}, "moment_muB": 15.0}, "r²SCAN": {"a_b_c_A": [5.2, 5.048, 5.105]}, "PBEsol": {"a_b_c_A": [5.18, 5.026, 5.083]}, "LDA": {"a_b_c_A": [5.137, 4.984, 5.039]}, "gap_eV": {"r²SCAN+rVV10": 1.94, "r²SCAN": 2.04, "PBEsol": 1.21, "LDA": 0.84, "HSE06": 3.48}, "last_filled_and_first_empty_levels'_shifts_from_the_polar_phase_eV": {"HSE06": [-0.28, 0.02]}, "lowest_sites_found": [{"what": "anion vacancy", "bonded_sites": ["Mn", "Zr", "Zr"], "nearest_dopant_A": 2.1, "nearest_vacancy_A": 4.7}, {"what": "anion vacancy", "bonded_sites": ["Hf", "Mn", "Zr"], "nearest_dopant_A": 2.0, "nearest_vacancy_A": 3.4}, {"what": "anion vacancy", "bonded_sites": ["Hf", "Hf", "Mn", "Mn"], "nearest_dopant_A": 2.2, "nearest_vacancy_A": 3.4}]}, "tetragonal (P4₂/nmc)": {"search": "PET-MAD relaxed 227 starts, of which 212 kept this phase, and r²SCAN+rVV10 refined 15.", "r²SCAN+rVV10": {"a_b_c_A": [5.096, 5.104, 5.096], "volume_per_cation_site_A3": 33.14, "by_element": {"Mn": {"coordination": 5.5, "bond_A": 2.203, "bader_charge_e": 1.54}, "Hf": {"coordination": 6.7, "bond_A": 2.13, "bader_charge_e": 2.73}, "Zr": {"coordination": 6.8, "bond_A": 2.153, "bader_charge_e": 2.69}, "O": {"coordination": 3.5, "bond_A": 2.148, "bader_charge_e": -1.36}}, "moment_muB": 15.0, "rms_shift_from_the_pure_phase_A": 0.37, "share_of_Hf_and_Zr_with_eight_bonds_of_those_that_vacancies_allow": 0.44}, "r²SCAN": {"a_b_c_A": [5.116, 5.118, 5.109]}, "PBEsol": {"a_b_c_A": [5.094, 5.096, 5.09]}, "LDA": {"a_b_c_A": [5.048, 5.052, 5.049]}, "gap_eV": {"r²SCAN+rVV10": 2.17, "r²SCAN": 2.32, "PBEsol": 1.43, "LDA": 1.14, "HSE06": 3.74}, "last_filled_and_first_empty_levels'_shifts_from_the_polar_phase_eV": {"HSE06": [-0.34, 0.23]}, "lowest_sites_found": [{"what": "anion vacancy", "bonded_sites": ["Mn", "Zr", "Zr", "Zr"], "nearest_dopant_A": 2.1, "nearest_vacancy_A": 3.3}, {"what": "anion vacancy", "bonded_sites": ["Hf", "Hf", "Zr", "Zr"], "nearest_dopant_A": 4.3, "nearest_vacancy_A": 5.7}, {"what": "anion vacancy", "bonded_sites": ["Hf", "Hf", "Mn", "Zr"], "nearest_dopant_A": 2.1, "nearest_vacancy_A": 3.3}]}, "non-polar orthorhombic (Pbcn)": {"search": "PET-MAD relaxed 523 starts, of which 87 kept this phase, and r²SCAN+rVV10 refined 9.", "not_found": "In r²SCAN+rVV10 it relaxed to a structure nearer to the tetragonal phase. It ended 0.34 Å rms from the pure tetragonal phase, with 4 atoms over 0.7 Å from its sites, and 23% of the way to the antipolar phase. That end lies at -15.1 meV per formula unit from the polar phase."}}, "r²SCAN+rVV10_structure_of_the_polar_phase": {"cell_A": [[10.427, 0.0, 0.0], [0.0, 10.095, 0.0], [0.0, 0.0, 10.153]], "fractional_positions": {"Mn": "0.0158 0.9990 0.0099; 0.2398 0.5086 0.2467; 0.5219 0.5016 0.5114", "Hf": "0.0161 0.0090 0.4935; 0.9828 0.2392 0.7461; 0.0025 0.5170 0.5063; 0.9861 0.7392 0.2518; 0.2716 0.2255 0.5035; 0.2539 0.7519 0.5153; 0.4988 0.2457 0.2636; 0.4841 0.2424 0.7528; 0.5133 0.5104 0.9963; 0.4932 0.7475 0.2428; 0.7338 0.0108 0.7516; 0.7682 0.2422 0.9972; 0.7691 0.2407 0.4957; 0.7688 0.7444 0.9987", "Zr": "0.9886 0.2431 0.2394; 0.0183 0.5119 0.0015; 0.9802 0.7496 0.7572; 0.2353 0.0125 0.2484; 0.2272 0.0070 0.7535; 0.2518 0.2379 0.9873; 0.2352 0.5083 0.7419; 0.2633 0.7438 0.9988; 0.5121 0.0113 0.0019; 0.5188 0.9972 0.4989; 0.4860 0.7361 0.7455; 0.7433 0.0114 0.2417; 0.7266 0.5086 0.2474; 0.7335 0.5067 0.7529; 0.7603 0.7394 0.5005", "O": "0.1380 0.1427 0.1244; 0.1240 0.1590 0.3756; 0.1312 0.1405 0.6216; 0.1180 0.1500 0.8671; 0.0957 0.3974 0.1658; 0.0799 0.3986 0.6505; 0.1808 0.4083 0.9140; 0.1267 0.6583 0.1253; 0.1335 0.6207 0.3843; 0.1256 0.6449 0.6300; 0.1167 0.6403 0.8740; 0.0683 0.9134 0.2097; 0.1913 0.9226 0.4374; 0.0671 0.9074 0.6701; 0.1811 0.9042 0.9236; 0.3844 0.1451 0.1316; 0.3797 0.1020 0.3805; 0.3830 0.1042 0.6255; 0.3637 0.1043 0.8776; 0.3525 0.3610 0.3658; 0.3247 0.3423 0.6612; 0.4235 0.3448 0.9269; 0.3850 0.6069 0.1375; 0.3751 0.6065 0.6049; 0.3672 0.6059 0.8712; 0.3269 0.8558 0.1683; 0.4251 0.8180 0.4238; 0.3159 0.8388 0.6830; 0.4368 0.8409 0.9277; 0.6367 0.1489 0.1267; 0.6209 0.1359 0.3761; 0.6340 0.1439 0.6228; 0.6113 0.1457 0.8766; 0.5562 0.4083 0.1695; 0.6599 0.3850 0.4088; 0.5701 0.4055 0.6907; 0.6797 0.4109 0.9333; 0.6327 0.6456 0.1219; 0.6102 0.6409 0.3706; 0.6347 0.6437 0.6287; 0.6165 0.6468 0.8761; 0.5703 0.9148 0.1794; 0.6827 0.9053 0.4251; 0.5644 0.9082 0.6777; 0.6822 0.9154 0.9326; 0.8827 0.1095 0.1200; 0.8720 0.1067 0.3720; 0.8846 0.1047 0.6194; 0.8574 0.1202 0.8627; 0.8239 0.3469 0.1720; 0.9379 0.3482 0.4192; 0.8233 0.3474 0.6629; 0.9319 0.3481 0.9176; 0.8826 0.6044 0.1273; 0.8620 0.6039 0.3762; 0.8810 0.6082 0.6285; 0.8646 0.6065 0.8776; 0.8205 0.8369 0.1811; 0.9401 0.8314 0.4368; 0.8127 0.8434 0.6795; 0.9280 0.8402 0.9278"}}, "notes_on_the_results": {"doubts": ["The cell that is listed as tetragonal is so only on average. It has distorted with the cell's own period, and only 44% of the Hf and Zr that could have eight bonds keep them. An undistorted tetragonal phase would lie higher.", "In the tetragonal phase our DFT code warned of lower_energy_magnetic_state."]}, "run_times": ["one phase's search with PET-MAD, and its r²SCAN+rVV10 relaxations in our DFT code, 20 runs (93 atoms): 644 to 8,525 s each on 8 vCPUs (AMD EPYC, Intel Xeon).", "tighter r²SCAN+rVV10 relaxations of the phases in our DFT code, 13 runs (93 atoms): 115 to 530 s each on 8 vCPUs (AMD EPYC, Intel Xeon).", "r²SCAN+rVV10 single points in our DFT code, with a search for lower electronic states and Bader charges (93 atoms): 2,264 s on 16 vCPUs (AMD EPYC 9755).", "the phases, bands and saddle relaxed again in r²SCAN, in our DFT code, with steps from PET-MAD (93 atoms): 1,164 s on 8 vCPUs (Intel Xeon).", "tighter r²SCAN relaxations of the phases in our DFT code (93 atoms): 700 s on 8 vCPUs (Intel Xeon).", "r²SCAN single points in our DFT code, with a search for lower electronic states (93 atoms): 878 s on 16 vCPUs (Intel Xeon).", "the phases, bands and saddle relaxed again in PBEsol, in our DFT code, with steps from PET-MAD (93 atoms): 584 s on 8 vCPUs (Intel Xeon).", "tighter PBEsol relaxations of the phases in our DFT code (93 atoms): 774 s on 8 vCPUs (Intel Xeon).", "PBEsol single points in our DFT code, with a search for lower electronic states (93 atoms): 215 s on 16 vCPUs (AMD EPYC).", "the phases, bands and saddle relaxed again in LDA, in our DFT code, with steps from PET-MAD (93 atoms): 811 s on 8 vCPUs (Intel Xeon).", "tighter LDA relaxations of the phases in our DFT code (93 atoms): 828 s on 8 vCPUs (Intel Xeon).", "LDA single points in our DFT code, with a search for lower electronic states (93 atoms): 255 s on 16 vCPUs (AMD EPYC).", "HSE06 single points in our DFT code, with a search for lower electronic states (93 atoms): 6,777 s on 16 vCPUs (Intel Xeon 6975P-C).", "r²SCAN+rVV10 single points in our DFT code, with a search for lower electronic states, 2 runs (93 atoms): 424 to 859 s each on 16 vCPUs (AMD EPYC 9R45, Intel Xeon)."]}